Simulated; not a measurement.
{"material": "amorphous Ba₀.₇Al₀.₃O₁.₁₅ on 4H-SiC", "family": "amorphous insulators on GaN and silicon carbide", "design": {"channel": "4H-SiC", "host": "Ba", "guest": "Al", "share": 0.3, "nitrogen": 0}, "what": "one periodic stack of amorphous Ba₀.₇Al₀.₃O₁.₁₅ and 4H-SiC(0001), with two interfaces", "formula": "Al12Ba28C120H24O58Si120", "method": "Quenched from the melt with the learned potential PET-MAD, and partly relaxed in r²SCAN with the channel's inner planes held. The barriers use this stack's line-up, HSE06 edges for the channel, and dielectric-dependent PBE0 edges for the vibrating glass. The channel is two mirrored halves, whose backs are capped with hydrogen and face each other across a gap.", "check_against_measurements": {"summary": "Barriers for holes were compared with 18 photoemission values from three groups, mostly of simple oxides on GaN. A change of insulator within one group's values was 0.63 eV off, against 1.03 eV for predicting no change, but among the metal oxides alone it was hardly better than predicting no change. Barriers for electrons failed the same check (1.6 eV off, no better than no change), and oxynitrides, the interface's own dipole and the other properties are unchecked.", "properties": {"barrier for holes": {"bar": "missed, with an error in a change of 0.63 eV, where 0.5 was allowed and predicting no change gives 1.03", "least_change_taken_as_resolved": "0.65 eV"}}, "failed": {"barrier for electrons": "an error in a change of 1.63 eV, against a bar of 0.50 and 1.60 for predicting no change"}}, "known_limit": "Against 12 measured cases on GaN and SiC, ten of this method's conduction edges were within about 0.8 eV, as often high as low. MgO's was about 3 eV too low, and that of an oxide of Al and Ti 1.5 eV too high. So a change in the barrier for electrons between insulators was no better than predicting none.", "caveats": ["By our own rule, a cell is partly crystallised if its cations' strongest Bragg peak is over half a perfect crystal's. Glassy ones have 0.15 to 0.4 of it, and some lie between.", "The hybrid's gaps of these glasses can miss those of real films by about 2 eV either way. Silica's is 9.9 eV against a measured 8.9 (Afanas'ev and Stesmans, 2000), and MgO's barriers on GaN are 2.3 eV for holes and 0.1 for electrons, against a measured 1.2 and 2.8 (Supardan and colleagues, 2019)."], "quench_ps": 13.8, "partly_crystallised": false, "strongest_bragg_peak_of_the_cations": 0.307, "barriers_ev": {"electrons": -0.47, "holes": 2.061}, "r2scan_gap_at_one_k_point_ev": 0.745, "largest_force_left_ev_angstrom": 0.094, "structure_from_learned_potential": {"lattice_angstrom": [[9.228, 5.328, 0.0], [-9.228, 5.328, 0.0], [0.0, 0.0, 49.539]], "sites_fractional": [["Si", 0.0002, 0.5081, 0.5553], ["Si", 0.1661, 0.8405, 0.5545], ["Si", 0.9979, 0.9996, 0.5444], ["Si", 0.1687, 0.3338, 0.555], ["Si", 0.3327, 0.6666, 0.5562], ["Si", 0.3362, 0.1668, 0.5526], ["Si", 0.5003, 0.5023, 0.5518], ["Si", 0.664, 0.8349, 0.5525], ["Si", 0.4987, 0.9999, 0.5554], ["Si", 0.6684, 0.3355, 0.554], ["Si", 0.8307, 0.6672, 0.5536], ["Si", 0.8365, 0.1713, 0.5546], ["C", 0.1684, 0.6723, 0.542], ["C", 0.334, 0.0014, 0.5405], ["C", 0.1672, 0.1664, 0.5404], ["C", 0.3326, 0.5005, 0.5412], ["C", 0.498, 0.8335, 0.5411], ["C", 0.5008, 0.3351, 0.5401], ["C", 0.6664, 0.669, 0.5399], ["C", 0.8318, 0.0023, 0.5401], ["C", 0.6677, 0.168, 0.5417], ["C", 0.8324, 0.5026, 0.5409], ["C", 0.9968, 0.8315, 0.5399], ["C", 0.0029, 0.3382, 0.5419], ["Si", 0.1676, 0.6678, 0.5035], ["Si", 0.3341, 0.9998, 0.5027], ["Si", 0.1677, 0.1677, 0.5016], ["Si", 0.3327, 0.5007, 0.5029], ["Si", 0.4985, 0.8328, 0.503], ["Si", 0.5006, 0.3335, 0.5023], ["Si", 0.6661, 0.6665, 0.5021], ["Si", 0.832, 0.0005, 0.5015], ["Si", 0.6668, 0.1672, 0.5032], ["Si", 0.833, 0.5, 0.5028], ["Si", 0.9995, 0.8316, 0.5015], ["Si", 0.0006, 0.3352, 0.5034], ["C", 0.1667, 0.5, 0.4898], ["C", 0.3333, 0.8333, 0.4898], ["C", 0.1667, 1.0, 0.4898], ["C", 0.3333, 0.3333, 0.4898], ["C", 0.5, 0.6667, 0.4898], ["C", 0.5, 0.1667, 0.4898], ["C", 0.6667, 0.5, 0.4898], ["C", 0.8333, 0.8333, 0.4898], ["C", 0.6667, 1.0, 0.4898], ["C", 0.8333, 0.3333, 0.4898], ["C", 0.0, 0.6667, 0.4898], ["C", 0.0, 0.1667, 0.4898], ["Si", 0.1667, 0.5, 0.4515], ["Si", 0.3333, 0.8333, 0.4515], ["Si", 0.1667, 1.0, 0.4515], ["Si", 0.3333, 0.3333, 0.4515], ["Si", 0.5, 0.6667, 0.4515], ["Si", 0.5, 0.1667, 0.4515], ["Si", 0.6667, 0.5, 0.4515], ["Si", 0.8333, 0.8333, 0.4515], ["Si", 0.6667, 1.0, 0.4515], ["Si", 0.8333, 0.3333, 0.4515], ["Si", 0.0, 0.6667, 0.4515], ["Si", 0.0, 0.1667, 0.4515], ["C", 0.1667, 0.6667, 0.4388], ["C", 0.3333, 0.0, 0.4388], ["C", 0.1667, 0.1667, 0.4388], ["C", 0.3333, 0.5, 0.4388], ["C", 0.5, 0.8333, 0.4388], ["C", 0.5, 0.3333, 0.4388], ["C", 0.6667, 0.6667, 0.4388], ["C", 0.8333, 0.0, 0.4388], ["C", 0.6667, 0.1667, 0.4388], ["C", 0.8333, 0.5, 0.4388], ["C", 0.0, 0.8333, 0.4388], ["C", 0.0, 0.3333, 0.4388], ["Si", 0.1667, 0.6667, 0.4007], ["Si", 0.3333, 0.0, 0.4007], ["Si", 0.1667, 0.1667, 0.4007], ["Si", 0.3333, 0.5, 0.4007], ["Si", 0.5, 0.8333, 0.4007], ["Si", 0.5, 0.3333, 0.4007], ["Si", 0.6667, 0.6667, 0.4007], ["Si", 0.8333, 0.0, 0.4007], ["Si", 0.6667, 0.1667, 0.4007], ["Si", 0.8333, 0.5, 0.4007], ["Si", 0.0, 0.8333, 0.4007], ["Si", 0.0, 0.3333, 0.4007], ["C", 1.0, 0.5, 0.3881], ["C", 0.1667, 0.8333, 0.3881], ["C", 0.0, 0.0, 0.3881], ["C", 0.1667, 0.3333, 0.3881], ["C", 0.3333, 0.6667, 0.3881], ["C", 0.3333, 0.1667, 0.3881], ["C", 0.5, 0.5, 0.3881], ["C", 0.6667, 0.8333, 0.3881], ["C", 0.5, 1.0, 0.3881], ["C", 0.6667, 0.3333, 0.3881], ["C", 0.8333, 0.6667, 0.3881], ["C", 0.8333, 0.1667, 0.3881], ["Si", 1.0, 0.5, 0.3499], ["Si", 0.1667, 0.8333, 0.3499], ["Si", 0.0, 0.0, 0.3499], ["Si", 0.1667, 0.3333, 0.3499], ["Si", 0.3333, 0.6667, 0.3499], ["Si", 0.3333, 0.1667, 0.3499], ["Si", 0.5, 0.5, 0.3499], ["Si", 0.6667, 0.8333, 0.3499], ["Si", 0.5, 1.0, 0.3499], ["Si", 0.6667, 0.3333, 0.3499], ["Si", 0.8333, 0.6667, 0.3499], ["Si", 0.8333, 0.1667, 0.3499], ["C", 0.1667, 0.6667, 0.3372], ["C", 0.3333, 0.0, 0.3372], ["C", 0.1667, 0.1667, 0.3372], ["C", 0.3333, 0.5, 0.3372], ["C", 0.5, 0.8333, 0.3372], ["C", 0.5, 0.3333, 0.3372], ["C", 0.6667, 0.6667, 0.3372], ["C", 0.8333, 0.0, 0.3372], ["C", 0.6667, 0.1667, 0.3372], ["C", 0.8333, 0.5, 0.3372], ["C", 0.0, 0.8333, 0.3372], ["C", 0.0, 0.3333, 0.3372], ["H", 0.1667, 0.6667, 0.3156], ["H", 0.3333, 0.0, 0.3156], ["H", 0.1667, 0.1667, 0.3156], ["H", 0.3333, 0.5, 0.3156], ["H", 0.5, 0.8333, 0.3156], ["H", 0.5, 0.3333, 0.3156], ["H", 0.6667, 0.6667, 0.3156], ["H", 0.8333, 0.0, 0.3156], ["H", 0.6667, 0.1667, 0.3156], ["H", 0.8333, 0.5, 0.3156], ["H", 0.0, 0.8333, 0.3156], ["H", 0.0, 0.3333, 0.3156], ["Si", 0.0018, 0.5039, 0.9991], ["Si", 0.1639, 0.8339, 0.9984], ["Si", 0.0029, 0.9987, 0.9985], ["Si", 0.1699, 0.3329, 0.9999], ["Si", 0.3341, 0.6654, 0.9985], ["Si", 0.3337, 0.1655, 0.0138], ["Si", 0.496, 0.4958, 0.9993], ["Si", 0.6676, 0.8379, 0.9985], ["Si", 0.5026, 0.0026, 0.9982], ["Si", 0.6601, 0.3266, 0.9994], ["Si", 0.8279, 0.6666, 0.9975], ["Si", 0.8382, 0.174, 0.9972], ["C", 0.1685, 0.6696, 0.0119], ["C", 0.3335, 0.9982, 0.0132], ["C", 0.1658, 0.1656, 0.014], ["C", 0.3334, 0.4997, 0.0126], ["C", 0.4994, 0.8344, 0.0117], ["C", 0.5004, 0.3342, 0.0144], ["C", 0.6629, 0.6662, 0.0116], ["C", 0.8372, 0.0041, 0.0112], ["C", 0.6682, 0.1661, 0.0121], ["C", 0.8298, 0.4985, 0.0113], ["C", 0.9974, 0.8311, 0.0118], ["C", 0.0038, 0.3368, 0.0119], ["Si", 0.1667, 0.6669, 0.0501], ["Si", 0.3334, 0.9973, 0.0518], ["Si", 0.1643, 0.1664, 0.0522], ["Si", 0.3334, 0.5011, 0.0505], ["Si", 0.5004, 0.8336, 0.05], ["Si", 0.5023, 0.3358, 0.0523], ["Si", 0.6661, 0.6672, 0.0499], ["Si", 0.8336, 0.0005, 0.0497], ["Si", 0.668, 0.1663, 0.0501], ["Si", 0.8331, 0.4999, 0.0498], ["Si", 0.9984, 0.8318, 0.05], ["Si", 0.0004, 0.3343, 0.0501], ["C", 0.1667, 0.5, 0.0634], ["C", 0.3333, 0.8333, 0.0634], ["C", 0.1667, 1.0, 0.0634], ["C", 0.3333, 0.3333, 0.0634], ["C", 0.5, 0.6667, 0.0634], ["C", 0.5, 0.1667, 0.0634], ["C", 0.6667, 0.5, 0.0634], ["C", 0.8333, 0.8333, 0.0634], ["C", 0.6667, 1.0, 0.0634], ["C", 0.8333, 0.3333, 0.0634], ["C", 0.0, 0.6667, 0.0634], ["C", 0.0, 0.1667, 0.0634], ["Si", 0.1667, 0.5, 0.1017], ["Si", 0.3333, 0.8333, 0.1017], ["Si", 0.1667, 1.0, 0.1017], ["Si", 0.3333, 0.3333, 0.1017], ["Si", 0.5, 0.6667, 0.1017], ["Si", 0.5, 0.1667, 0.1017], ["Si", 0.6667, 0.5, 0.1017], ["Si", 0.8333, 0.8333, 0.1017], ["Si", 0.6667, 1.0, 0.1017], ["Si", 0.8333, 0.3333, 0.1017], ["Si", 0.0, 0.6667, 0.1017], ["Si", 0.0, 0.1667, 0.1017], ["C", 0.1667, 0.6667, 0.1144], ["C", 0.3333, 0.0, 0.1144], ["C", 0.1667, 0.1667, 0.1144], ["C", 0.3333, 0.5, 0.1144], ["C", 0.5, 0.8333, 0.1144], ["C", 0.5, 0.3333, 0.1144], ["C", 0.6667, 0.6667, 0.1144], ["C", 0.8333, 0.0, 0.1144], ["C", 0.6667, 0.1667, 0.1144], ["C", 0.8333, 0.5, 0.1144], ["C", 0.0, 0.8333, 0.1144], ["C", 0.0, 0.3333, 0.1144], ["Si", 0.1667, 0.6667, 0.1525], ["Si", 0.3333, 0.0, 0.1525], ["Si", 0.1667, 0.1667, 0.1525], ["Si", 0.3333, 0.5, 0.1525], ["Si", 0.5, 0.8333, 0.1525], ["Si", 0.5, 0.3333, 0.1525], ["Si", 0.6667, 0.6667, 0.1525], ["Si", 0.8333, 0.0, 0.1525], ["Si", 0.6667, 0.1667, 0.1525], ["Si", 0.8333, 0.5, 0.1525], ["Si", 0.0, 0.8333, 0.1525], ["Si", 0.0, 0.3333, 0.1525], ["C", 1.0, 0.5, 0.1651], ["C", 0.1667, 0.8333, 0.1651], ["C", 0.0, 0.0, 0.1651], ["C", 0.1667, 0.3333, 0.1651], ["C", 0.3333, 0.6667, 0.1651], ["C", 0.3333, 0.1667, 0.1651], ["C", 0.5, 0.5, 0.1651], ["C", 0.6667, 0.8333, 0.1651], ["C", 0.5, 1.0, 0.1651], ["C", 0.6667, 0.3333, 0.1651], ["C", 0.8333, 0.6667, 0.1651], ["C", 0.8333, 0.1667, 0.1651], ["Si", 1.0, 0.5, 0.2033], ["Si", 0.1667, 0.8333, 0.2033], ["Si", 0.0, 0.0, 0.2033], ["Si", 0.1667, 0.3333, 0.2033], ["Si", 0.3333, 0.6667, 0.2033], ["Si", 0.3333, 0.1667, 0.2033], ["Si", 0.5, 0.5, 0.2033], ["Si", 0.6667, 0.8333, 0.2033], ["Si", 0.5, 1.0, 0.2033], ["Si", 0.6667, 0.3333, 0.2033], ["Si", 0.8333, 0.6667, 0.2033], ["Si", 0.8333, 0.1667, 0.2033], ["C", 0.1667, 0.6667, 0.216], ["C", 0.3333, 0.0, 0.216], ["C", 0.1667, 0.1667, 0.216], ["C", 0.3333, 0.5, 0.216], ["C", 0.5, 0.8333, 0.216], ["C", 0.5, 0.3333, 0.216], ["C", 0.6667, 0.6667, 0.216], ["C", 0.8333, 0.0, 0.216], ["C", 0.6667, 0.1667, 0.216], ["C", 0.8333, 0.5, 0.216], ["C", 0.0, 0.8333, 0.216], ["C", 0.0, 0.3333, 0.216], ["H", 0.1667, 0.6667, 0.2376], ["H", 0.3333, 0.0, 0.2376], ["H", 0.1667, 0.1667, 0.2376], ["H", 0.3333, 0.5, 0.2376], ["H", 0.5, 0.8333, 0.2376], ["H", 0.5, 0.3333, 0.2376], ["H", 0.6667, 0.6667, 0.2376], ["H", 0.8333, 0.0, 0.2376], ["H", 0.6667, 0.1667, 0.2376], ["H", 0.8333, 0.5, 0.2376], ["H", 0.0, 0.8333, 0.2376], ["H", 0.0, 0.3333, 0.2376], ["O", 0.6718, 0.1128, 0.7047], ["O", 0.0041, 0.1798, 0.8829], ["Ba", 0.3929, 0.256, 0.6778], ["O", 0.85, 0.1944, 0.9648], ["Ba", 0.3323, 0.834, 0.934], ["O", 0.6899, 0.3908, 0.6855], ["Ba", 0.3157, 0.1711, 0.9547], ["O", 0.1141, 0.3859, 0.8222], ["O", 0.9808, 0.9374, 0.8452], ["O", 0.017, 0.1258, 0.7065], ["O", 0.325, 0.6077, 0.7875], ["O", 0.6341, 0.4556, 0.7397], ["Ba", 0.7135, 0.8136, 0.6808], ["O", 0.4913, 0.9921, 0.5875], ["O", 0.8152, 0.6642, 0.9649], ["Ba", 0.88, 0.1959, 0.7452], ["O", 0.4338, 0.821, 0.6828], ["Al", 0.7639, 0.5037, 0.7138], ["O", 0.5199, 0.5074, 0.586], ["Al", 0.1547, 0.4483, 0.7886], ["O", 0.9903, 0.5206, 0.5873], ["Ba", 0.0671, 0.4144, 0.6876], ["Ba", 0.1266, 0.4346, 0.9347], ["O", 0.3327, 0.6565, 0.5888], ["O", 0.8531, 0.5437, 0.8259], ["O", 0.7914, 0.045, 0.8385], ["O", 0.8912, 0.0147, 0.6508], ["O", 0.7528, 0.8777, 0.885], ["O", 0.5138, 0.0998, 0.6642], ["Al", 0.3847, 0.6885, 0.7081], ["O", 0.6717, 0.8318, 0.5854], ["O", 0.3607, 0.5282, 0.6937], ["O", 0.36, 0.9962, 0.7168], ["Ba", 0.8696, 0.0267, 0.9332], ["Ba", 0.1139, 0.1299, 0.8077], ["Al", 0.4861, 0.9969, 0.6942], ["O", 0.0358, 0.5053, 0.7765], ["O", 0.9183, 0.4896, 0.7244], ["O", 0.3287, 0.126, 0.7816], ["Ba", 0.1055, 0.7839, 0.6888], ["Ba", 0.1743, 0.039, 0.7406], ["O", 0.7122, 0.1502, 0.7917], ["Ba", 0.5962, 0.3274, 0.7838], ["Ba", 0.7622, 0.7494, 0.7544], ["O", 0.334, 0.6539, 0.9654], ["Al", 0.6707, 0.6832, 0.6], ["O", 0.5687, 0.8463, 0.8056], ["O", 0.1784, 0.3156, 0.5869], ["O", 0.6688, 0.8473, 0.9658], ["O", 0.4666, 0.613, 0.8409], ["Ba", 0.7523, 0.6898, 0.8421], ["O", 0.1454, 0.0137, 0.6665], ["Al", 0.6895, 0.2311, 0.6771], ["O", 0.8214, 0.679, 0.5866], ["Ba", 0.078, 0.7216, 0.8079], ["O", 0.6238, 0.3098, 0.9676], ["Ba", 0.4214, 0.8849, 0.7622], ["Ba", 0.801, 0.4723, 0.9386], ["O", 0.1829, 0.314, 0.9677], ["O", 0.2216, 0.6481, 0.7267], ["Ba", 0.0911, 0.052, 0.6131], ["Ba", 0.3751, 0.5213, 0.6357], ["Al", 0.7378, 0.0073, 0.8037], ["O", 0.0069, 0.5148, 0.9662], ["O", 0.5272, 0.7541, 0.7324], ["Al", 0.0446, 0.1049, 0.6719], ["O", 0.1499, 0.8652, 0.5861], ["O", 0.3455, 0.1819, 0.5854], ["O", 0.8429, 0.158, 0.5867], ["O", 0.1787, 0.8561, 0.9662], ["O", 0.0853, 0.6062, 0.6525], ["Ba", 0.3951, 0.4675, 0.7455], ["O", 0.5856, 0.5853, 0.7914], ["Ba", 0.5551, 0.6525, 0.9344], ["Ba", 0.8135, 0.5146, 0.6332], ["O", 0.6538, 0.6832, 0.6343], ["O", 0.8632, 0.9933, 0.7822], ["O", 0.8321, 0.6889, 0.7053], ["O", 0.4874, 0.3562, 0.6331], ["Ba", 0.2512, 0.4173, 0.866], ["O", 0.1599, 0.2762, 0.6556], ["O", 0.6551, 0.3405, 0.587], ["O", 0.3396, 0.623, 0.9007], ["Ba", 0.8629, 0.3176, 0.8343], ["O", 0.8198, 0.2773, 0.6527], ["O", 0.0357, 0.0168, 0.9666], ["O", 0.4875, 0.0075, 0.9661], ["Al", 0.4959, 0.3302, 0.5997], ["Ba", 0.0205, 0.359, 0.6183], ["Ba", 0.5266, 0.8401, 0.8639], ["O", 0.1449, 0.3108, 0.7679], ["Al", 0.0608, 0.6035, 0.7461], ["O", 0.0715, 0.7674, 0.7573], ["Ba", 0.2781, 0.8101, 0.6205], ["Al", 0.897, 0.0167, 0.8645], ["O", 0.4807, 0.4633, 0.9671], ["Ba", 0.6745, 0.0222, 0.6246], ["Al", 0.4828, 0.654, 0.806]]}, "structure_after_r2scan": {"lattice_angstrom": [[9.228, 5.328, 0.0], [-9.228, 5.328, 0.0], [0.0, 0.0, 49.539]], "sites_fractional": [["Si", 0.9996, 0.5056, 0.5553], ["Si", 0.1663, 0.8382, 0.5542], ["Si", 0.9975, 0.998, 0.5441], ["Si", 0.1688, 0.3324, 0.5548], ["Si", 0.3327, 0.6645, 0.5561], ["Si", 0.3355, 0.1642, 0.5523], ["Si", 0.4995, 0.4995, 0.5517], ["Si", 0.6638, 0.8322, 0.5524], ["Si", 0.4986, 0.9978, 0.5554], ["Si", 0.6687, 0.3333, 0.5536], ["Si", 0.8308, 0.6649, 0.5535], ["Si", 0.8358, 0.1683, 0.5545], ["C", 0.168, 0.67, 0.5421], ["C", 0.3341, 0.9995, 0.5405], ["C", 0.167, 0.165, 0.5403], ["C", 0.3327, 0.499, 0.5411], ["C", 0.4982, 0.8319, 0.5412], ["C", 0.5006, 0.3331, 0.5401], ["C", 0.666, 0.6665, 0.54], ["C", 0.8311, 0.9999, 0.54], ["C", 0.6674, 0.1659, 0.5417], ["C", 0.8326, 0.5007, 0.5408], ["C", 0.9968, 0.8302, 0.5399], ["C", 0.0024, 0.3361, 0.542], ["Si", 0.1678, 0.6675, 0.5036], ["Si", 0.3343, 0.9994, 0.5027], ["Si", 0.1674, 0.1672, 0.5015], ["Si", 0.3327, 0.5005, 0.5029], ["Si", 0.4985, 0.8324, 0.5031], ["Si", 0.5006, 0.3331, 0.5023], ["Si", 0.6659, 0.6659, 0.5022], ["Si", 0.8319, 0.0001, 0.5014], ["Si", 0.6668, 0.1668, 0.5032], ["Si", 0.8329, 0.4997, 0.5028], ["Si", 0.9994, 0.8315, 0.5014], ["Si", 0.0006, 0.3349, 0.5035], ["C", 0.1667, 0.5, 0.4898], ["C", 0.3333, 0.8333, 0.4898], ["C", 0.1667, 1.0, 0.4898], ["C", 0.3333, 0.3333, 0.4898], ["C", 0.5, 0.6667, 0.4898], ["C", 0.5, 0.1667, 0.4898], ["C", 0.6667, 0.5, 0.4898], ["C", 0.8333, 0.8333, 0.4898], ["C", 0.6667, 1.0, 0.4898], ["C", 0.8333, 0.3333, 0.4898], ["C", 0.0, 0.6667, 0.4898], ["C", 0.0, 0.1667, 0.4898], ["Si", 0.1667, 0.5, 0.4515], ["Si", 0.3333, 0.8333, 0.4515], ["Si", 0.1667, 1.0, 0.4515], ["Si", 0.3333, 0.3333, 0.4515], ["Si", 0.5, 0.6667, 0.4515], ["Si", 0.5, 0.1667, 0.4515], ["Si", 0.6667, 0.5, 0.4515], ["Si", 0.8333, 0.8333, 0.4515], ["Si", 0.6667, 1.0, 0.4515], ["Si", 0.8333, 0.3333, 0.4515], ["Si", 0.0, 0.6667, 0.4515], ["Si", 0.0, 0.1667, 0.4515], ["C", 0.1667, 0.6667, 0.4388], ["C", 0.3333, 0.0, 0.4388], ["C", 0.1667, 0.1667, 0.4388], ["C", 0.3333, 0.5, 0.4388], ["C", 0.5, 0.8333, 0.4388], ["C", 0.5, 0.3333, 0.4388], ["C", 0.6667, 0.6667, 0.4388], ["C", 0.8333, 0.0, 0.4388], ["C", 0.6667, 0.1667, 0.4388], ["C", 0.8333, 0.5, 0.4388], ["C", 0.0, 0.8333, 0.4388], ["C", 0.0, 0.3333, 0.4388], ["Si", 0.1667, 0.6667, 0.4007], ["Si", 0.3333, 0.0, 0.4007], ["Si", 0.1667, 0.1667, 0.4007], ["Si", 0.3333, 0.5, 0.4007], ["Si", 0.5, 0.8333, 0.4007], ["Si", 0.5, 0.3333, 0.4007], ["Si", 0.6667, 0.6667, 0.4007], ["Si", 0.8333, 0.0, 0.4007], ["Si", 0.6667, 0.1667, 0.4007], ["Si", 0.8333, 0.5, 0.4007], ["Si", 0.0, 0.8333, 0.4007], ["Si", 0.0, 0.3333, 0.4007], ["C", 1.0, 0.5, 0.3881], ["C", 0.1667, 0.8333, 0.3881], ["C", 0.0, 0.0, 0.3881], ["C", 0.1667, 0.3333, 0.3881], ["C", 0.3333, 0.6667, 0.3881], ["C", 0.3333, 0.1667, 0.3881], ["C", 0.5, 0.5, 0.3881], ["C", 0.6667, 0.8333, 0.3881], ["C", 0.5, 1.0, 0.3881], ["C", 0.6667, 0.3333, 0.3881], ["C", 0.8333, 0.6667, 0.3881], ["C", 0.8333, 0.1667, 0.3881], ["Si", 1.0, 0.5, 0.3499], ["Si", 0.1667, 0.8333, 0.3499], ["Si", 0.0, 0.0, 0.3499], ["Si", 0.1667, 0.3333, 0.3499], ["Si", 0.3333, 0.6667, 0.3499], ["Si", 0.3333, 0.1667, 0.3499], ["Si", 0.5, 0.5, 0.3499], ["Si", 0.6667, 0.8333, 0.3499], ["Si", 0.5, 1.0, 0.3499], ["Si", 0.6667, 0.3333, 0.3499], ["Si", 0.8333, 0.6667, 0.3499], ["Si", 0.8333, 0.1667, 0.3499], ["C", 0.1667, 0.6667, 0.3372], ["C", 0.3333, 0.0, 0.3372], ["C", 0.1667, 0.1667, 0.3372], ["C", 0.3333, 0.5, 0.3372], ["C", 0.5, 0.8333, 0.3372], ["C", 0.5, 0.3333, 0.3372], ["C", 0.6667, 0.6667, 0.3372], ["C", 0.8333, 0.0, 0.3372], ["C", 0.6667, 0.1667, 0.3372], ["C", 0.8333, 0.5, 0.3372], ["C", 0.0, 0.8333, 0.3372], ["C", 0.0, 0.3333, 0.3372], ["H", 0.1667, 0.6667, 0.3156], ["H", 0.3333, 0.0, 0.3156], ["H", 0.1667, 0.1667, 0.3156], ["H", 0.3333, 0.5, 0.3156], ["H", 0.5, 0.8333, 0.3156], ["H", 0.5, 0.3333, 0.3156], ["H", 0.6667, 0.6667, 0.3156], ["H", 0.8333, 0.0, 0.3156], ["H", 0.6667, 0.1667, 0.3156], ["H", 0.8333, 0.5, 0.3156], ["H", 0.0, 0.8333, 0.3156], ["H", 0.0, 0.3333, 0.3156], ["Si", 0.9998, 0.5038, 0.9987], ["Si", 0.1625, 0.8338, 0.9993], ["Si", 0.0052, 0.9998, 0.9993], ["Si", 0.1736, 0.3344, 0.9998], ["Si", 0.3322, 0.6638, 0.9991], ["Si", 0.3336, 0.1659, 0.0136], ["Si", 0.4993, 0.4965, 0.9997], ["Si", 0.6635, 0.8334, 0.9988], ["Si", 0.5003, 0.0012, 0.9979], ["Si", 0.6634, 0.3271, 0.9991], ["Si", 0.8307, 0.6715, 0.9988], ["Si", 0.8379, 0.1694, 0.9969], ["C", 0.1669, 0.6683, 0.0119], ["C", 0.333, 0.9982, 0.0133], ["C", 0.1664, 0.1669, 0.0144], ["C", 0.3356, 0.5003, 0.0128], ["C", 0.4976, 0.8338, 0.0117], ["C", 0.5018, 0.333, 0.0141], ["C", 0.6635, 0.6662, 0.0122], ["C", 0.8356, 0.0008, 0.0109], ["C", 0.6687, 0.1647, 0.0115], ["C", 0.8302, 0.5, 0.0112], ["C", 0.9986, 0.8327, 0.0128], ["C", 0.0038, 0.336, 0.0111], ["Si", 0.1661, 0.6664, 0.0501], ["Si", 0.3334, 0.9974, 0.052], ["Si", 0.1644, 0.1666, 0.0524], ["Si", 0.3339, 0.5011, 0.0506], ["Si", 0.5, 0.8336, 0.05], ["Si", 0.5024, 0.3354, 0.0523], ["Si", 0.6659, 0.6671, 0.0502], ["Si", 0.8331, 0.9996, 0.0496], ["Si", 0.6681, 0.1658, 0.0498], ["Si", 0.8331, 0.4999, 0.0498], ["Si", 0.9986, 0.8322, 0.0505], ["Si", 0.0006, 0.3343, 0.0498], ["C", 0.1667, 0.5, 0.0634], ["C", 0.3333, 0.8333, 0.0634], ["C", 0.1667, 1.0, 0.0634], ["C", 0.3333, 0.3333, 0.0634], ["C", 0.5, 0.6667, 0.0634], ["C", 0.5, 0.1667, 0.0634], ["C", 0.6667, 0.5, 0.0634], ["C", 0.8333, 0.8333, 0.0634], ["C", 0.6667, 1.0, 0.0634], ["C", 0.8333, 0.3333, 0.0634], ["C", 0.0, 0.6667, 0.0634], ["C", 0.0, 0.1667, 0.0634], ["Si", 0.1667, 0.5, 0.1017], ["Si", 0.3333, 0.8333, 0.1017], ["Si", 0.1667, 1.0, 0.1017], ["Si", 0.3333, 0.3333, 0.1017], ["Si", 0.5, 0.6667, 0.1017], ["Si", 0.5, 0.1667, 0.1017], ["Si", 0.6667, 0.5, 0.1017], ["Si", 0.8333, 0.8333, 0.1017], ["Si", 0.6667, 1.0, 0.1017], ["Si", 0.8333, 0.3333, 0.1017], ["Si", 0.0, 0.6667, 0.1017], ["Si", 0.0, 0.1667, 0.1017], ["C", 0.1667, 0.6667, 0.1144], ["C", 0.3333, 0.0, 0.1144], ["C", 0.1667, 0.1667, 0.1144], ["C", 0.3333, 0.5, 0.1144], ["C", 0.5, 0.8333, 0.1144], ["C", 0.5, 0.3333, 0.1144], ["C", 0.6667, 0.6667, 0.1144], ["C", 0.8333, 0.0, 0.1144], ["C", 0.6667, 0.1667, 0.1144], ["C", 0.8333, 0.5, 0.1144], ["C", 0.0, 0.8333, 0.1144], ["C", 0.0, 0.3333, 0.1144], ["Si", 0.1667, 0.6667, 0.1525], ["Si", 0.3333, 0.0, 0.1525], ["Si", 0.1667, 0.1667, 0.1525], ["Si", 0.3333, 0.5, 0.1525], ["Si", 0.5, 0.8333, 0.1525], ["Si", 0.5, 0.3333, 0.1525], ["Si", 0.6667, 0.6667, 0.1525], ["Si", 0.8333, 0.0, 0.1525], ["Si", 0.6667, 0.1667, 0.1525], ["Si", 0.8333, 0.5, 0.1525], ["Si", 0.0, 0.8333, 0.1525], ["Si", 0.0, 0.3333, 0.1525], ["C", 1.0, 0.5, 0.1651], ["C", 0.1667, 0.8333, 0.1651], ["C", 0.0, 0.0, 0.1651], ["C", 0.1667, 0.3333, 0.1651], ["C", 0.3333, 0.6667, 0.1651], ["C", 0.3333, 0.1667, 0.1651], ["C", 0.5, 0.5, 0.1651], ["C", 0.6667, 0.8333, 0.1651], ["C", 0.5, 1.0, 0.1651], ["C", 0.6667, 0.3333, 0.1651], ["C", 0.8333, 0.6667, 0.1651], ["C", 0.8333, 0.1667, 0.1651], ["Si", 1.0, 0.5, 0.2033], ["Si", 0.1667, 0.8333, 0.2033], ["Si", 0.0, 0.0, 0.2033], ["Si", 0.1667, 0.3333, 0.2033], ["Si", 0.3333, 0.6667, 0.2033], ["Si", 0.3333, 0.1667, 0.2033], ["Si", 0.5, 0.5, 0.2033], ["Si", 0.6667, 0.8333, 0.2033], ["Si", 0.5, 1.0, 0.2033], ["Si", 0.6667, 0.3333, 0.2033], ["Si", 0.8333, 0.6667, 0.2033], ["Si", 0.8333, 0.1667, 0.2033], ["C", 0.1667, 0.6667, 0.216], ["C", 0.3333, 0.0, 0.216], ["C", 0.1667, 0.1667, 0.216], ["C", 0.3333, 0.5, 0.216], ["C", 0.5, 0.8333, 0.216], ["C", 0.5, 0.3333, 0.216], ["C", 0.6667, 0.6667, 0.216], ["C", 0.8333, 0.0, 0.216], ["C", 0.6667, 0.1667, 0.216], ["C", 0.8333, 0.5, 0.216], ["C", 0.0, 0.8333, 0.216], ["C", 0.0, 0.3333, 0.216], ["H", 0.1667, 0.6667, 0.2376], ["H", 0.3333, 0.0, 0.2376], ["H", 0.1667, 0.1667, 0.2376], ["H", 0.3333, 0.5, 0.2376], ["H", 0.5, 0.8333, 0.2376], ["H", 0.5, 0.3333, 0.2376], ["H", 0.6667, 0.6667, 0.2376], ["H", 0.8333, 0.0, 0.2376], ["H", 0.6667, 0.1667, 0.2376], ["H", 0.8333, 0.5, 0.2376], ["H", 0.0, 0.8333, 0.2376], ["H", 0.0, 0.3333, 0.2376], ["O", 0.6744, 0.0914, 0.7053], ["O", 0.9712, 0.1456, 0.8823], ["Ba", 0.3878, 0.2308, 0.6762], ["O", 0.8528, 0.1801, 0.9642], ["Ba", 0.3043, 0.8104, 0.9356], ["O", 0.6807, 0.3647, 0.6858], ["Ba", 0.3272, 0.1666, 0.9559], ["O", 0.0889, 0.3478, 0.8228], ["O", 0.9745, 0.9018, 0.8499], ["O", 0.0254, 0.0953, 0.7063], ["O", 0.3053, 0.5585, 0.7888], ["O", 0.6366, 0.429, 0.7406], ["Ba", 0.7136, 0.7917, 0.6804], ["O", 0.4904, 0.9887, 0.5877], ["O", 0.8257, 0.6856, 0.9662], ["Ba", 0.874, 0.1544, 0.7459], ["O", 0.4422, 0.7948, 0.6845], ["Al", 0.7619, 0.4776, 0.7137], ["O", 0.519, 0.5015, 0.5859], ["Al", 0.1373, 0.396, 0.7887], ["O", 0.9891, 0.5156, 0.5874], ["Ba", 0.0645, 0.384, 0.6866], ["Ba", 0.0752, 0.3848, 0.9365], ["O", 0.3327, 0.6533, 0.5888], ["O", 0.8309, 0.4866, 0.827], ["O", 0.7698, 0.9871, 0.8393], ["O", 0.8874, 0.9925, 0.6509], ["O", 0.7317, 0.8319, 0.8866], ["O", 0.5119, 0.0721, 0.6652], ["Al", 0.3863, 0.6564, 0.7087], ["O", 0.672, 0.8263, 0.5853], ["O", 0.3636, 0.497, 0.6943], ["O", 0.3586, 0.9638, 0.7178], ["Ba", 0.8567, 0.984, 0.9356], ["Ba", 0.1022, 0.0818, 0.8098], ["Al", 0.4881, 0.9704, 0.6951], ["O", 0.0203, 0.4474, 0.7735], ["O", 0.919, 0.4652, 0.7224], ["O", 0.3241, 0.0902, 0.7837], ["Ba", 0.1057, 0.7579, 0.6887], ["Ba", 0.172, 0.0024, 0.7426], ["O", 0.7034, 0.1074, 0.7931], ["Ba", 0.5962, 0.2935, 0.7845], ["Ba", 0.7499, 0.7112, 0.7545], ["O", 0.3259, 0.6476, 0.966], ["Al", 0.6695, 0.6763, 0.5996], ["O", 0.5495, 0.8004, 0.8059], ["O", 0.1798, 0.3139, 0.5868], ["O", 0.6529, 0.8322, 0.9661], ["O", 0.4539, 0.5663, 0.8414], ["Ba", 0.7446, 0.6558, 0.8397], ["O", 0.1417, 0.9825, 0.6635], ["Al", 0.6871, 0.2085, 0.6774], ["O", 0.8214, 0.6742, 0.5866], ["Ba", 0.0695, 0.6444, 0.8092], ["O", 0.6357, 0.3136, 0.9668], ["Ba", 0.4068, 0.8446, 0.7629], ["Ba", 0.7966, 0.5014, 0.9388], ["O", 0.1952, 0.3197, 0.9676], ["O", 0.2203, 0.6113, 0.7265], ["Ba", 0.0841, 0.0424, 0.611], ["Ba", 0.3716, 0.5048, 0.6348], ["Al", 0.7211, 0.9596, 0.8044], ["O", 0.9981, 0.5139, 0.9656], ["O", 0.5217, 0.7189, 0.7343], ["Al", 0.0448, 0.0762, 0.6709], ["O", 0.149, 0.8601, 0.5859], ["O", 0.3433, 0.1774, 0.5852], ["O", 0.8422, 0.152, 0.5867], ["O", 0.1708, 0.8548, 0.967], ["O", 0.0912, 0.5857, 0.653], ["Ba", 0.387, 0.4272, 0.7457], ["O", 0.5723, 0.5445, 0.7916], ["Ba", 0.5144, 0.6357, 0.9348], ["Ba", 0.8058, 0.4983, 0.6328], ["O", 0.6499, 0.6709, 0.6339], ["O", 0.851, 0.9457, 0.7843], ["O", 0.8313, 0.664, 0.7059], ["O", 0.4941, 0.3468, 0.6328], ["Ba", 0.2279, 0.3819, 0.867], ["O", 0.1575, 0.2494, 0.6547], ["O", 0.6559, 0.3366, 0.5868], ["O", 0.3027, 0.5919, 0.8977], ["Ba", 0.8381, 0.2567, 0.8389], ["O", 0.8177, 0.2592, 0.653], ["O", 0.0434, 0.0221, 0.9675], ["O", 0.4762, 0.0028, 0.9656], ["Al", 0.4959, 0.3235, 0.599], ["Ba", 0.0195, 0.3534, 0.6175], ["Ba", 0.5066, 0.7946, 0.8638], ["O", 0.1366, 0.2588, 0.7694], ["Al", 0.0591, 0.5652, 0.7453], ["O", 0.0812, 0.7269, 0.7602], ["Ba", 0.2746, 0.8042, 0.6199], ["Al", 0.8761, 0.9724, 0.8666], ["O", 0.4944, 0.4665, 0.9674], ["Ba", 0.6729, 0.0087, 0.6239], ["Al", 0.4662, 0.6083, 0.8065]]}, "definitions": "The barrier for holes is the channel's valence edge less the insulator's, and that for electrons is the insulator's conduction edge less the channel's. By our own rule, the glass's valence edge passes over one filled level for every 20 anions, which in oxides usually puts it 0.2 to 0.7 eV under the highest, and with nitrogen can put it further. Its conduction edge passes over up to as many empty levels that are spread over fewer than ten atoms.", "run_times": ["r²SCAN and HSE06 on the channel's crystal (8 atoms): 8 s on 16 vCPUs (Intel Xeon).", "melt, quench and vibrations of the glass with PET-MAD, 6 runs (99 atoms): 1,815 to 1,906 s each on 4 vCPUs (AMD EPYC).", "r²SCAN relaxation of the glass in the DFT code, 6 runs (99 atoms): 139 to 745 s each on 16 vCPUs (AMD EPYC, Intel Xeon).", "levels of the glass in the DFT code, once with HSE06 and twice with dielectric-dependent PBE0, 6 runs (99 atoms): 243 to 497 s each on 16 vCPUs (AMD EPYC, Intel Xeon).", "melt and quench of the insulator on the channel with PET-MAD, 10 runs (266 atoms): 918 to 1,415 s each on 16 vCPUs (AMD EPYC).", "r²SCAN relaxation of the stack in the DFT code, 10 runs (362 atoms): 272 to 415 s each on 16 vCPUs (AMD EPYC)."]}